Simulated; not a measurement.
{"formula": "LaTiN2", "space_group": "Pmmn", "property": "Bader charges", "method": {"name": "r²SCAN, with Bader's analysis of the density", "program": "our DFT code", "known_error": "In our tests on over 100 crystals, our DFT code's and VASP's mean charges of an element differed by 0.01 e in the median, and by about 0.3 e at most, in perchlorates, where our DFT code's match a calculation with all the electrons."}, "notes": ["A Bader charge is not an oxidation state: in a salt it's usually smaller, and in an alloy it also counts how the atoms share the space.", "Our own script averages the atoms' charges, and gives any maximum of the density on a bond between two like atoms of a non-metal or metalloid to those atoms.", "Electrons between the atoms, as in an electride, count as an atom's unless the density has a maximum there."], "structure": {"origin_choice": 2, "cell": {"a": 3.51, "b": 4.098, "c": 7.78}, "sites": [["La", "2a", 0.25, 0.25, 0.1593], ["Ti", "2a", 0.25, 0.25, 0.5815], ["N", "2a", 0.25, 0.25, 0.8352], ["N", "2b", 0.25, 0.75, 0.5575]], "relaxed_in": "r²SCAN", "starting_structure": "a calculated one, made by putting other elements into a structure from the Materials Project or the Crystallography Open Database and relaxing it with the learned potential PET-OMat"}, "values": {"mean_charges_e": {"La": 1.67, "Ti": 1.86, "N": -1.77}, "mean_basin_volumes_Å3": {"La": 19.7, "Ti": 8.2, "N": 14.0}}, "ground_state": {"method": "r²SCAN", "program": "our DFT code", "energy_above_hull_meV_per_atom": 22, "magnetic_order": "none"}, "run_times": {"this_property": ["Our DFT code, r²SCAN single point with Bader charges (8 atoms, 770 k-points): 21 s on 4 vCPUs (AMD EPYC)."]}}